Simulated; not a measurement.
{"formula": "MgZn7Se8", "space_group": "F-43m", "property": "point defect", "of": {"defect": "N on Se's site", "site": ["Se", "16e", 0.128, 0.128, 0.128]}, "method": {"name": "r²SCAN supercell at one k-point, searched from several starting structures in PBEsol, corrected for its size, and set against HSE06's band edges, with the energies of the states that are stable or nearly so from a larger supercell of 128 atoms", "program": "VASP 6.6.1, with our DFT code for the band edges and the permittivity, and pydefect 0.10.1 for the correction", "known_error": "Twenty-four acceptors' levels were 0.26 eV from measured ones on average, and mostly too deep, and localised holes were up to 0.8 eV too deep; formation energies were 0.5 eV off for Schottky and Frenkel pairs, nearly all in halides, and a like calculation of neutral oxygen vacancies was 0.8 eV off; those tests had no larger supercell, with which 21 acceptors' error fell from 0.22 to 0.16 eV."}, "notes": ["N₂ is taken as no richer than at 1000 K and 1 bar, and all else is at 0 K.", "The remaining notes are on the crystal's structure and ground state.", "The gap in r²SCAN is typically 20 to 30% too narrow, by our tests."], "caution": "Some of these results are doubtful; see the notes after them.", "values": {"host_band_gap_eV": 2.49, "stable_charges": [0, -1], "further_charges_may_be_stable": true, "transition_levels": [{"charges": "0/-1", "above_valence_band_eV": 0.17, "below_conduction_band_eV": 2.33}], "formation_energy_with_fermi_level_at_valence_band_top_eV": {"+1": 2.94, "0": 2.61, "-1": 2.77}, "formation_energy_with_fermi_level_in_mid_gap_eV": 1.53, "growth_for_these_energies": {"favours_the_defect": "most", "chemical_potentials_from_elements_at_0_K_eV": {"N": -1.03, "Se": -1.7}, "in_equilibrium_with": ["the phases into which the crystal would decompose, in its place", "N₂ gas at 1000 K and 1 bar", "elemental Zn", "solid MgSe from the Materials Project"]}, "unpaired_electrons": {"0": 1, "-1": 0}}, "structure": {"cell": {"a": 11.402}, "sites": [["Mg", "4a", 0, 0, 0], ["Zn", "4b", 0.5, 0.5, 0.5], ["Zn", "24g", 0, 0.25, 0.25], ["Se", "16e", 0.128, 0.128, 0.128], ["Se", "16e", 0.6251, 0.6251, 0.6251]], "relaxed_in": "r²SCAN", "starting_structure": "an ordered model of a disordered alloy, made by putting other elements into a structure from the Materials Project or the Crystallography Open Database and relaxing it with the learned potential PET-OMat"}, "ground_state": {"method": "r²SCAN", "program": "our DFT code", "energy_above_hull_meV_per_atom": 9, "magnetic_order": "none"}, "notes_on_the_results": {"notes": ["Charges from +3 to −1 were calculated, in a supercell of 64 atoms whose images lie 11.4 Å apart. There, at one mean-value k-point, away from Γ, VASP relaxed 33 defect structures with PBEsol, and then, with r²SCAN, the best at each charge that the defect held. A relaxation stops, often at its first step in the second functional, once it is predicted to gain under 4 meV more in the first or 8 meV in the second, and that gain is counted. One that runs out of steps may have up to 50 meV left. The size correction (after Kumagai and Oba) uses a static permittivity of 9.1. Each of two sites of Se had its own search through the charges. The numbers here are for the site Se1, on which the defect costs least in r²SCAN, to within 0.05 eV, at a charge of 0.", "Aligned by the mean electrostatic potential, HSE06's valence-band top lies 0.33 eV below r²SCAN's, and its conduction-band bottom 0.20 eV above r²SCAN's, whose gap is 1.96 eV with the supercell's settings. Unless it is said below, a deep level stays put while those edges move, so its depth changes by that edge's shift.", "With r²SCAN, VASP also relaxed the states that are stable or nearly so in a larger supercell, of 128 atoms whose images lie 16.1 Å apart, and corrected them likewise. That changed their energies by +0.04 eV at +1, −0.08 eV at 0, −0.02 eV at 0 with the hole trapped and −0.01 eV at −1. The results include those changes, while the structures, the relaxation that follows a capture and any other state's energy are the first cell's. Counting from the valence-band top, the first cell alone gave (0/−1) at 0.16 eV.", "At the level (0/−1) the hole is localised on a single N (one with 1 Mg and 3 Zn neighbours), though it is at the point of spreading. Its energy is taken from the orbital that it empties, in the distorted cell with that orbital filled, since r²SCAN would spread it out, and moves with the valence-band top from r²SCAN to HSE06. It isn't known whether the defect can turn positive, since no starting structure put a second hole into the first one's distortion.", "At a charge of −1, it has 3 Zn at 1.96 Å and 1 Mg at 2.02 Å, where Se had 3 Zn at 2.45 Å and 1 Mg at 2.53 Å. At a charge of 0 the defect has the localised hole. 42% of its orbital is on one N, with 6% on one Se nearby. The N's 3 bonds to Zn, of 1.96 Å, lengthen by 0.08 Å, and its bond to Mg, of 2.02 Å, lengthens by 0.22 Å. The N moves 0.19 Å relative to those neighbours.", "At a charge of +1 it or the atoms near it can rearrange, but the best such structure that was found misses being stable by 0.33 eV where it comes nearest: it has 2 Zn at 2.01 Å, 1 Se at 2.00 Å and 1 Mg at 2.08 Å, where Se had 3 Zn at 2.45 Å and 1 Mg at 2.53 Å (of which 1 Zn is now 4.19 Å away), and lies 1.2 Å off the site, and one Se atom has moved 1.0 Å towards the defect's site.", "These energies put the crystal 9 meV per atom above its competing phases of other formulas, which is within the functional's error, so it is taken as level with them, which narrows the chemical potentials' range or fixes them.", "The following capture's numbers are only for information, and aren't settled, since the carrier is loosely trapped, and in GaN such a one's emission came out 0.8 eV too low. At a charge of 0 the defect can capture an electron from the conduction-band bottom, which frees 2.32 eV. The atoms then move, by 2.4 amu^½ Å in mass-weighted distance, and give 0.58 eV to phonons, so the emission peaks at 1.74 eV. Of that relaxation, 0.09 eV is the correction for the cell's size, mostly for the ions' polarisation beyond it. The motion and its forces are only those within the cell. By the forces that set off that motion, the phonons' mean energy is 36 meV, and so the Huang–Rhys factor is 16. That makes the band 0.34 eV wide at half its height in the cold, and 0.44 eV at 300 K. The two states' parabolas cross 1.3 eV up, which is the classical barrier to capture without light. Any error in HSE06's gap passes into these energies.", "The levels on the other site are only for information, and are from r²SCAN's energies in the first supercell, counted from HSE06's valence-band top. On Se2 it costs 0.39 eV more in mid-gap, and has (0/−1) at 0.17 eV.", "At a charge of 0 the hole is no deeper than so loose a carrier can come out too deep, so it may not be localised at all. In GaN, two holes that spread as far over their neighbours as this one still came out about 0.2 eV too deep in the larger supercell. Only the nearest neighbours are listed, so longer bonds may be left out. An element's sites are numbered in the order in which the structure lists them. HSE06 often makes so wide a gap too narrow, by a few tenths of an eV or, in the widest, by over 2 eV, so levels may lie further from one edge or both than is given, and one just inside the true gap may be missed. The edges' error also passes into the formation energies of charged states, and of those with a shallow or localised carrier."]}, "run_times": {"this_property": ["Our DFT code, r²SCAN single point (16 atoms, 3×3×3 k-mesh): 11 s on 4 vCPUs (AMD EPYC).", "Our DFT code, HSE06 single point with band energies (16 atoms, 3×3×3 k-mesh, bands at 1 k-point): 47 s on 16 vCPUs (AMD EPYC).", "Our DFT code, r²SCAN single point with band energies (16 atoms, 4×4×4 k-mesh, bands at 4 k-points): 15 s on 4 vCPUs (AMD EPYC).", "Our DFT code, r²SCAN DFPT Γ-point phonons, permittivity and Born charges with their ground state (16 atoms, 4×4×4 k-mesh, further k-points of its own for the field's response): 81 s on 16 vCPUs (AMD EPYC).", "pydefect, finite-size charge corrections, 38 runs: 1 to 3 s each on 4 vCPUs, summing to 85 s.", "Its runs, timed or not, include those on the perfect crystal, and any on an element, but not those behind its hull of competing phases."]}}